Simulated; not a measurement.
{"formula": "K2CuAs", "space_group": "Cmcm", "property": "band gap under pressure", "method": {"name": "r²SCAN+rVV10, from cells of slightly less and more volume with the shape and atoms relaxed, at 0 K", "program": "dft", "known_error": "In our tests of r²SCAN on nine mostly stiff crystals without moments, the gap's dE/d ln V was on average 1.0 eV from the measured one and its dE/dP 7 meV per GPa, though a soft crystal's error per GPa can be many times that."}, "notes": ["The remaining notes are on the crystal's structure and ground state.", "The gap in r²SCAN+rVV10 is typically 20 to 30% too narrow, by our tests."], "caution": "Some of these results are doubtful; see the notes after them.", "structure": {"cell": {"a": 9.944, "b": 7.527, "c": 5.786}, "sites": [["K", "8g", 0.169, 0.3544, 0.25], ["Cu", "4a", 0, 0, 0], ["As", "4c", 0, 0.7589, 0.25]], "relaxed_in": "r²SCAN+rVV10", "starting_structure": "a calculated one from the Materials Project"}, "values": {"gap_slope_with_pressure_meV_per_GPa": -11.6, "gap_slope_with_log_volume_eV": 0.29, "least_direct_gap_slope_with_log_volume_eV": 0.74, "hydrostatic_bulk_modulus_GPa": 25.0}, "ground_state": {"method": "r²SCAN+rVV10", "program": "dft", "energy_above_hull_meV_per_atom": 0, "band_gap_eV": 1.33, "magnetic_order": "none"}, "notes_on_the_results": {"notes": ["With 2% less and more volume (steps of 0.02 in ln V), and the shape and atoms relaxed, the pressure changes by +0.52 and −0.48 GPa, which is a bulk modulus of 25.0 GPa. Each 1% of volume changes a by 0.37%, b by 0.19% and c by 0.45%.", "The r²SCAN+rVV10 gap changes by −6 meV when squeezed and by +6 meV when stretched, so dE/d ln V is 0.29 eV and dE/dP is −11.6 meV per GPa.", "The least direct gap changes by −16 meV when squeezed and by +14 meV when stretched, so its dE/d ln V is 0.74 eV and its dE/dP is −29.6 meV per GPa.", "A slope of under 1 eV in the volume is within the method's error, so even its sign is unsure."]}, "run_times": {"this_property": ["r²SCAN+rVV10 relaxation in a fixed cell, 6 runs (8 atoms, 180 k-points): from 8 s to 10 s (both of those: 3 steps) on 16 vCPUs (AMD EPYC), summing to 53 s.", "r²SCAN+rVV10 single point with band energies, 3 runs (8 atoms, bands at 58 k-points): from 14 s (48 k-points) to 19 s (36 k-points) on 4 vCPUs (AMD EPYC), summing to 51 s.", "Together these used 18 vCPU-minutes."]}}